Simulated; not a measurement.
{"formula": "Cd2GeAs4", "space_group": "Pnma", "property": "surface energy and band edges", "of": {"face": "(1 0 0)", "termination": "As, with Cd2As at 0.11 Å beneath it as cut"}, "method": {"name": "r²SCAN on a slab, with HSE06 for the band edges that are marked so", "program": "dft", "known_error": "In our tests on ten faces, ionisation energies were on average 0.4 eV off in HSE06 and 0.8 in r²SCAN, and up to 1.1 and 1.7 too low (MgO), and seven faces' affinities 0.3 and 0.4 eV off on average, and up to 0.9 and 1.2; the surface energy is untested."}, "notes": ["The band edges given are the crystal's own.", "Broken Ge–As bonds may be left dangling, and a face that rebonds can have a far lower energy and other band edges.", "The surface stress is rough: in our test on one face of a metal, it went from 0.8 to 1.9 N/m with the mesh and the thickness.", "The cut breaks 4.2 Cd–As (2.70 Å) and 2.1 Ge–As (2.43 Å) bonds per nm², for the two new faces together.", "The slab is bare and stoichiometric. A learned potential (PET-OMat) chose its cut and starting positions, from which r²SCAN relaxed it, with its middle held. A reconstruction may have been missed."], "caution": "Some of these results are doubtful; see the notes after them.", "structure": {"cell": {"a": 7.292, "b": 7.466, "c": 12.738}, "sites": [["Cd", "8d", 0.0948, 0.021, 0.1298], ["Ge", "4c", 0.4184, 0.25, 0.9184], ["As", "4c", 0.0942, 0.25, 0.9622], ["As", "4c", 0.1103, 0.25, 0.4219], ["As", "8d", 0.0439, 0.5108, 0.6749]], "relaxed_in": "r²SCAN", "starting_structure": "a measured one from the Crystallography Open Database", "slab": {"atoms": 84, "thickness_A": 21.9, "surface_cell": {"a": 7.47, "b": 12.74, "gamma": 90.0}}}, "values": {"surface_energy_J_per_m2": 0.52, "ionisation_energy_eV": 4.9, "electron_affinity_eV": 4.51, "ionisation_energy_hse06_eV": 4.99, "electron_affinity_hse06_eV": 4.32, "work_function_eV": 4.96, "gap_at_face_eV": 0.0, "tensile_surface_stress_averaged_over_directions_N_per_m": 0.4, "outer_atoms_move_out_from_slab_middle_A": {"As": 0.01}}, "ground_state": {"method": "r²SCAN", "program": "dft", "energy_above_hull_meV_per_atom": 2, "magnetic_order": "none"}, "notes_on_the_results": {"notes": ["The face has states of its own at the Fermi level. Moments or a larger reconstruction could open a gap and lower the energy.", "HSE06 was run on a mesh that is coarse for a slab with no gap, so its band edges are less sure.", "The remaining notes are on the crystal's structure and ground state.", "In r²SCAN, a gap as narrow as this crystal's is often half the real one, or less."]}, "run_times": {"this_property": ["The learned potential PET-OMat, first guess at the structure, which DFT may not use (28 atoms): 9 s on 4 vCPUs (Intel Xeon).", "The learned potential PET-OMat, screening and relaxations of candidate slabs, 3 runs (at most 128 atoms): from 2.0 min (1 face) to 9.5 min (12 faces) on 16 vCPUs (AMD EPYC), summing to 15 min.", "r²SCAN relaxation in a fixed cell, 7 runs (cell with vacuum): from 31 s (28 atoms, 12 k-points, 6 steps) to 6.5 min (84 atoms, 15 k-points, 8 steps) on 16 vCPUs (AMD EPYC), summing to 16 min.", "r²SCAN single point, 2 runs (28 atoms, cell with vacuum): 38 s (9 k-points) and 62 s (16 k-points) on 4 vCPUs (AMD EPYC).", "r²SCAN single point, 10 runs: from 18 s (28 atoms, 48 k-points) to 5.3 min (84 atoms, 40 k-points, cell with vacuum) on 16 vCPUs (AMD EPYC), summing to 14 min.", "r²SCAN single point with band energies, 3 runs (cell with vacuum): from 2.9 min (56 atoms, 16 k-points, bands at 16 k-points) to 7.0 min (84 atoms, 40 k-points, bands at 14 k-points) on 16 vCPUs (AMD EPYC), summing to 14 min.", "r²SCAN single point with band energies, 2 runs (28 atoms, bands at 1 k-point): 40 s (24 k-points) and 48 s (32 k-points) on 4 vCPUs (AMD EPYC).", "HSE06 single point with band energies (28 atoms, 24 k-points, bands at 4 k-points): 82 s on 32 vCPUs (AMD EPYC).", "HSE06 single point (28 atoms, 9 k-points, cell with vacuum): 11 min on 16 vCPUs (AMD EPYC).", "HSE06 single point, 2 runs (56 atoms, 6 k-points, cell with vacuum): 52 to 71 min each on 32 vCPUs.", "Together these used 86 vCPU-hours.", "These runs were for 3 cuts of its faces together."]}}